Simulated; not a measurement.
{"material": "Two layers of MoS₂, antiparallel", "series": ["One layer on MoS₂, antiparallel, on a common lattice: the upper layer changes", "MoS₂ on one layer, antiparallel, on a common lattice: the lower layer changes", "Bilayers of one compound, trigonal prismatic (H), with a centre of inversion: the compound changes"], "method": "Plane-wave PAW DFT in VASP, with static nuclei and a dipole correction, for a free-standing stack. It's relaxed in r²SCAN+rVV10 at 380 eV and 12×12 k-points, and again in each of rev-vdW-DF2, optB86b-vdW and LDA, on that method's own lattice. The lattice is the lone layer's. HSE06-D3(BJ) gives single points on the r²SCAN+rVV10 structures, at 350 eV and 9×9 k-points. The RPA is a single point on PBEsol's orbitals at the r²SCAN+rVV10 structures, at 350 eV and 6×6 k-points in a cell 21 Å high, extrapolated from a response of up to 150 eV, without its long-wave term. Levels are generalised Kohn–Sham ones, on the mesh and the lines of symmetry, or for HSE06 on its mesh and at the main method's edges and valleys. Spin–orbit coupling is left out unless it's named, and starts with spin were tried in r²SCAN+rVV10. Each layer's type of structure is assumed, and it may never have been made in that form. The whole upper layer is shifted along the cell's long diagonal, and at each shift only its mean place in the plane is held. Each stacking keeps its symmetry, which in the hollows is threefold. Barriers and stresses are read from a Fourier series through those energies and slopes. Real bilayers switch by moving their walls, so the barrier gives no coercive field. The FFT grids are set by hand, so that compared runs share them, and VASP warns wherever one is under its accurate size.", "definitions": "In the eclipsed stacking the facing anions lie over each other, and the hollow ones are a third and two thirds of the cell's long diagonal from it. A stacking's letters are its planes' sites from the bottom, with capitals for the anions and a space between layers. Two layers are parallel if the sites run the same way from the first plane of each to its second. The binding energy is against the layers alone on the same lattice, per area of one interface, and a spacing is between the facing planes of atoms.", "known_errors": ["Against measurements, r²SCAN+rVV10's mean absolute error, as a share of their mean, is 16% for the steps of BN's and four dichalcogenides' parallel stacks of 2 to 6 layers (chiefly Wang et al., arXiv:2108.07659, and Cao et al., arXiv:2407.20303; 14 values, mostly too low; 18% in changes between like cases, with 13 of 16 the right way; mark met); 2.8% for a BN bilayer's steps up to 1.7 GPa (arXiv:2609.30491; 5 values, mostly too high; 13% in changes between like cases, with 10 of 10 the right way; mark met); 6% for the splittings at K between the layers of WSe₂ (2 values; 36% in changes between like cases, with 1 of 1 the right way; mark met); 7% for bilayers' shear modes (10 values, mostly too low; 29% in changes between like cases, with 4 of 4 the right way; mark met); 6% for their breathing modes (7 values, mostly too low; 48% in changes between like cases, with 5 of 5 the right way; mark met); 51% for a shear wall's width in WS₂ (Weston et al., arXiv:1911.12664, who don't define it; 1 value, too high; mark missed); 0.3% for hexagonal layers' lattice constants, against their bulk crystals' (11 values, mostly too high; 2.2% in changes between like cases, with 53 of 53 the right way; mark met); 1.6% for the distances between layers' middles, against their bulk crystals' (13 values, mostly too high; 3.4% in changes between like cases, with 67 of 67 the right way; mark met). The marks are our own, and were set beforehand.", "Barriers and binding energies weren't checked against measurements. In an early sample of these bilayers, the bridge's energy differs from the RPA's by 6% (40 cases, and 30% at worst) in r²SCAN+rVV10, and by 77% (40 cases, mostly above, and 124% at worst) in HSE06-D3(BJ). Neither the RPA nor HSE06-D3(BJ) has its own spacings, on which that energy depends steeply.", "The LDA has no long-range dispersion. Its binding energies in an early sample of bilayers differ from r²SCAN+rVV10's by 34% (144 cases, mostly below, and 50% at worst).", "In an early sample, Quantum ESPRESSO differs from VASP by 7% (47 cases, mostly below, and at worst −9.9 against +1.9 mV) in the step, and 11% (56 cases, mostly below, and 18% at worst) in the bridge's energy. Each such percentage is the sum of the differences' sizes over the sum of the values'. A later case can differ by more than the sample's worst.", "A Janus layer's own step differs between the codes through Quantum ESPRESSO's potentials, which were made for PBE. In one MoSSe layer its step is 11% under VASP's with PseudoDojo's and 5% over with SG15's, while harder potentials move VASP's by under 2%.", "Band edges and gaps weren't checked against measurements. These methods' gaps, HSE06's included, are usually under a free layer's quasiparticle gap."], "layers_from_the_bottom": [{"layer": "MoS₂", "structure": "trigonal prismatic (H)", "r²SCAN+rVV10": {"own_lattice_constant_A": 3.171, "strain_percent": 0.0, "size_of_its_own_step_V": 0.0}}], "symmetry": "The pair has a centre of inversion at every shift, so no stacking has a dipole, and it isn't a sliding ferroelectric.", "lattice_constant_A": {"r²SCAN+rVV10": 3.171, "rev-vdW-DF2": 3.163, "optB86b-vdW": 3.161, "LDA": 3.12}, "binding_energy_in_the_lower_hollow_meV_per_A2": {"r²SCAN+rVV10": 21.71, "LDA": 13.08}, "stackings": {"first hollow": {"sites": "AbA BaB", "spacing_A": {"r²SCAN+rVV10": 3.124, "rev-vdW-DF2": 3.049, "optB86b-vdW": 3.059, "LDA": 2.923}, "upward_force_left_on_the_upper_layer_eV_per_A_per_cell": {"HSE06-D3(BJ)": -0.121}, "shear_mode_of_rigid_layers_per_cm": {"r²SCAN+rVV10": 21.2, "rev-vdW-DF2": 22.1, "optB86b-vdW": 21.8, "LDA": 25.3}, "breathing_mode_of_rigid_layers_per_cm": {"r²SCAN+rVV10": 37.6, "rev-vdW-DF2": 38.4, "optB86b-vdW": 38.0, "LDA": 40.3}, "gap_eV": {"r²SCAN+rVV10": 1.343, "rev-vdW-DF2": 1.266, "rev-vdW-DF2 with spin–orbit coupling": 1.259, "optB86b-vdW": 1.29, "LDA": 1.17, "HSE06": 1.757}, "valence_and_conduction_edges_against_the_vacuum_above_eV": {"r²SCAN+rVV10": [-5.725, -4.382], "rev-vdW-DF2": [-5.736, -4.469], "rev-vdW-DF2 with spin–orbit coupling": [-5.733, -4.474], "optB86b-vdW": [-5.702, -4.412], "LDA": [-5.65, -4.48], "HSE06": [-5.973, -4.216]}, "their_places": {"r²SCAN+rVV10": ["Γ, with 50% and 50% on the layers from the bottom", "K, with 50% and 50% on the layers from the bottom"], "rev-vdW-DF2 with spin–orbit coupling": ["Γ, with 50% and 50% on the layers from the bottom", "0.53 of the way from Γ to K, with 50% and 50% on the layers from the bottom"], "HSE06": ["Γ, with 50% and 50% on the layers from the bottom", "K, with 50% and 50% on the layers from the bottom"]}}, "second hollow": {"sites": "AbA CbC", "energy_over_the_first_hollow_meV_per_cell": {"r²SCAN+rVV10": 15.14, "optB86b-vdW": 15.57, "LDA": 26.26, "HSE06-D3(BJ)": 17.79, "RPA@PBEsol": 14.55}, "spacing_A": {"r²SCAN+rVV10": 3.174, "rev-vdW-DF2": 3.094, "optB86b-vdW": 3.114, "LDA": 3.006}, "upward_force_left_on_the_upper_layer_eV_per_A_per_cell": {"HSE06-D3(BJ)": -0.113}, "shear_mode_of_rigid_layers_per_cm": {"r²SCAN+rVV10": 16.6, "rev-vdW-DF2": 17.4, "optB86b-vdW": 16.9, "LDA": 17.4}, "breathing_mode_of_rigid_layers_per_cm": {"r²SCAN+rVV10": 33.6, "rev-vdW-DF2": 34.1, "optB86b-vdW": 33.7, "LDA": 31.4}, "gap_eV": {"r²SCAN+rVV10": 1.348, "rev-vdW-DF2": 1.327, "rev-vdW-DF2 with spin–orbit coupling": 1.319, "optB86b-vdW": 1.355, "LDA": 1.282, "HSE06": 1.764}, "valence_and_conduction_edges_against_the_vacuum_above_eV": {"r²SCAN+rVV10": [-5.738, -4.39], "rev-vdW-DF2": [-5.746, -4.419], "rev-vdW-DF2 with spin–orbit coupling": [-5.743, -4.424], "optB86b-vdW": [-5.718, -4.363], "LDA": [-5.692, -4.411], "HSE06": [-5.986, -4.222]}, "their_places": {"r²SCAN+rVV10": ["Γ, with 50% and 50% on the layers from the bottom", "K, with 50% and 50% on the layers from the bottom"], "rev-vdW-DF2 with spin–orbit coupling": ["Γ, with 50% and 50% on the layers from the bottom", "0.53 of the way from Γ to K, with 50% and 50% on the layers from the bottom"], "HSE06": ["Γ, with 50% and 50% on the layers from the bottom", "K, with 50% and 50% on the layers from the bottom"]}}, "bridge": {"sites": "midway between the hollows", "energy_over_the_first_hollow_meV_per_cell": {"r²SCAN+rVV10": 19.59, "LDA": 27.38, "HSE06-D3(BJ)": 29.61, "RPA@PBEsol": 18.56}, "spacing_A": {"r²SCAN+rVV10": 3.242, "LDA": 3.084}, "upward_force_left_on_the_upper_layer_eV_per_A_per_cell": {"HSE06-D3(BJ)": -0.11}}, "eclipsed": {"sites": "AbA AcA", "energy_over_the_first_hollow_meV_per_cell": {"r²SCAN+rVV10": 67.89, "optB86b-vdW": 66.77, "LDA": 68.55, "HSE06-D3(BJ)": 110.69}, "spacing_A": {"r²SCAN+rVV10": 3.685, "rev-vdW-DF2": 3.6, "optB86b-vdW": 3.607, "LDA": 3.61}, "upward_force_left_on_the_upper_layer_eV_per_A_per_cell": {"HSE06-D3(BJ)": -0.091}}}, "sliding_between_the_hollows": {"methods_agree_on_the_lower_hollow": "yes", "barrier_from_the_lower_hollow_meV_per_cell": {"r²SCAN+rVV10": 20.84, "LDA": 30.62}, "barrier_from_the_lower_hollow_meV_per_A2": {"r²SCAN+rVV10": 2.393, "LDA": 3.631}, "barrier_from_the_higher_hollow_meV_per_cell": {"r²SCAN+rVV10": 5.71, "LDA": 4.35}, "largest_shear_stress_out_of_the_lower_hollow_MPa": {"r²SCAN+rVV10": 547.0, "optB86b-vdW": 567.0, "LDA": 787.0}}, "r²SCAN+rVV10_along_the_long_diagonal": {"shift_from_the_eclipsed_stacking_A": [0.0, 0.915, 1.831, 2.289, 2.746, 3.204, 3.662, 4.577], "energy_meV_per_cell": [67.89, 43.01, 0.0, 9.26, 19.59, 19.49, 15.14, 46.18], "spacing_A": [3.685, 3.445, 3.124, 3.174, 3.242, 3.223, 3.174, 3.463]}, "second_code": {"method": "rev-vdW-DF2 in Quantum ESPRESSO, with PseudoDojo's norm-conserving potentials at 90 Ry, on VASP's structures", "bridge's_energy_over_the_first_hollow_meV_per_cell": {"Quantum ESPRESSO": 20.75}, "first_hollow's_step_mV": {"VASP": 0.0, "Quantum ESPRESSO": 0.4}}, "r²SCAN+rVV10_structure_in_the_first_hollow": {"cell_A": [[2.7463, -1.5856, 0.0], [2.7463, 1.5856, 0.0], [0.0, 0.0, 24.0]], "fractional_positions": {"S": "0.0000 0.0000 0.3050; 0.0000 0.0000 0.4349; 0.3333 0.3333 0.5651; 0.3333 0.3333 0.6950", "Mo": "0.3333 0.3333 0.3699; 0.0000 0.0000 0.6301"}}, "run_times": ["rev-vdW-DF2 single point in Quantum ESPRESSO, 3 runs (6 atoms): 217 to 290 s each on 16 vCPUs (AMD EPYC, Intel Xeon)."]}